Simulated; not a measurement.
{"property": "migration barrier of a dopant or an impurity", "host": "BAs", "host_structure": "zinc-blende", "guest": "Mo", "defect": "interstitial Mo", "charge": 0, "unpaired_electrons": 0, "choice_of_charge": "A rough first look in r²SCAN tried the charges +4, +3, +2, +1 and 0. This one was taken as the lowest of those over part of the gap. It needn't be the stable one at a given Fermi level.", "definition": "The highest point of the lowest path that was found on which the guest can travel without end in at least one direction, counted from the defect's lowest form (a form is a relaxed local minimum), at a fixed charge and spin. As for diffusion in equilibrium, the path needn't pass through that form, though a guest that starts there has to get out of it first. The guest may take a host atom's site while that atom stays beside it (within 3.3 Å for the lowest form, unless the path has a lower one, and about 4.7 Å on the way, or 0.3 Å more in the larger cell). It leaves out the energy to form the defect, and any trapping at others.", "method": "Plane-wave PAW DFT in our DFT code, on the host's r²SCAN lattice, with the supercell fixed and all atoms free. Forms were relaxed from many starts and joined by climbing-image elastic bands, in r²SCAN at 420 eV, in 64 sites with 2×2×2 k-points. The search then went on from its low forms and hops in 216 sites with one mean-value k-point. In all it took 91 relaxations and 61 bands in r²SCAN. r²SCAN's barrier is from single points on the deciding structures, at 520 eV with 2×2×2 k-points. HSE06's adds to each of those the change from r²SCAN to HSE06 in the 64-site cell, where both relaxed the forms and the bands. HSE06 had no search of its own. The barrier has no spin polarisation. Single points at 420 eV, with the searches' k-points, then tested the lowest form and the highest saddle against r²SCAN's triplet and, if that lay under 2.5 eV above, against a start with opposite spins. Warnings about magnetism can come from those. There is no zero-point, thermal, spin–orbit or added dispersion term.", "known_errors": "Against measured barriers of interstitials, r²SCAN missed 13 in covalent semiconductors, mostly silicon, by 0.11 eV on average (at worst 0.75 too low); 5 of H, Li and He in TiO₂, SnO₂ and In₂O₃ by 0.42 eV on average (at worst 1.15 too low); and 10 loosely measured ones, most in nitrides, by 0.43 eV on average (at worst 1.15 too low). HSE06 did about as well. None was of a halogen or in HfO₂, ZrO₂ or Al₂O₃, and a measured barrier can include trapping or be along a harder direction. The search can miss a lower form or path. A second one, with other random starts and twice the effort, moved 3 of 97 barriers by over 0.1 eV. VASP, on the same structures, came within 0.02 eV of 18 r²SCAN barriers of closed-shell defects in hosts with a gap, on average, and 0.11 at worst.", "doubts": ["Some of these results are doubtful; see the notes after them."], "migration_barrier_eV": {"r2SCAN": 3.54, "HSE06": 3.68}, "r2SCAN_barrier_is_for_travel": "in all three dimensions", "directions": {"about": "These are r²SCAN's as relaxed, and those by extent count from form A. Directions and planes are in the conventional cell, and stand for their equivalents, which together may span more dimensions than one path does. All but the lowest had a lighter search, and so are upper bounds.", "r2SCAN_barriers_by_extent_of_travel_eV": {"in all three dimensions": 3.54}}, "path": {"about": "Structures and energies here are r²SCAN's as relaxed, before the final single points, and energies count from form A. A letter stands for all of a form's copies by symmetry, and a hop may be taken either way. Up to five of the lowest forms are listed, with those on the path. Other atoms than those named may lie well off their sites.", "forms": {"A": {"r2SCAN_energy_eV": 0.0, "is": "Mo between the sites. Nearest to the guest are 4 B at 2.13 to 2.16 Å and 6 As at 2.55 to 2.56 Å."}, "B": {"r2SCAN_energy_eV": 2.0, "is": "Mo on a site of B, with a displaced B atom 2.0 Å from it. Nearest to the guest are 1 B at 1.99 Å and 4 As at 2.34 to 2.44 Å."}, "C": {"r2SCAN_energy_eV": 2.42, "is": "Mo between the sites. Nearest to the guest are 4 As at 2.30 to 2.33 Å and 6 B at 2.43 to 2.52 Å."}, "D": {"r2SCAN_energy_eV": 3.11, "is": "Mo 0.4 Å from a site of As, with a displaced B atom 2.0 Å from it, and a host atom on another element's site. Nearest to the guest are 4 B at 1.96 to 2.27 Å and 1 As at 2.29 Å."}, "E": {"r2SCAN_energy_eV": 3.21, "is": "Mo on a site of B, with a displaced B atom 2.5 Å from it. Nearest to the guest are 4 As at 2.21 to 2.36 Å and 1 B at 2.50 Å."}}, "hops": [{"hop": 1, "between": ["A", "B"], "largest_moves": "Mo by 2.2 Å and B by 2.0 Å", "r2SCAN_energies_along_it_eV": [0.0, 0.34, 1.73, 2.73, 3.49, 3.54, 2.96, 2.21, 2.0], "is_the_highest": true}], "a_sequence_of_hops_that_repeats": [1, 1], "at_the_highest_saddle": "Nearest to the guest are 1 B at 2.04 Å, 3 As at 2.32 to 2.41 Å and 1 B at 2.53 Å."}, "r2SCAN_as_relaxed_by_sites_in_the_supercell_eV": {"64": 3.8, "216": 3.54, "64, for the larger cell's form and saddle": 3.8}, "structures": {"about": "The cells are the host's r²SCAN ones. The atoms are those within 4.5 Å of the guest, in Å from it, as r²SCAN relaxed them. The saddle needn't lie beside the lowest form.", "space_group": "F-43m (216)", "conventional_cell_ang": [[4.784, 0.0, 0.0], [0.0, 4.784, 0.0], [0.0, 0.0, 4.784]], "supercell_ang": [[0.0, -14.351, 0.0], [-14.351, 0.0, 0.0], [0.0, 0.0, -14.351]], "lowest_form": ["Mo 0.00 0.00 0.00", "B -1.23 1.23 -1.23", "B 1.24 1.24 1.25", "B 1.25 -1.24 -1.24", "B -1.24 -1.25 1.24", "As 0.01 2.55 0.01", "As 0.01 -0.01 -2.55", "As -2.55 -0.01 0.01", "As 2.56 0.00 -0.01", "As 0.00 -2.56 0.00", "As 0.00 0.00 2.56", "B 1.23 3.62 -1.22", "B -3.62 1.22 1.23", "B -1.22 -1.23 -3.62", "B 1.23 1.22 -3.63", "B -1.22 3.63 1.23", "B -3.63 -1.23 -1.22", "B -1.22 -3.63 -1.22", "B 3.64 1.22 -1.22", "B -1.22 1.22 3.64", "B 3.63 -1.23 1.23", "B 1.23 -1.23 3.63", "B 1.23 -3.63 1.23", "As 2.40 2.39 -2.39", "As -2.40 2.39 2.40", "As -2.39 -2.40 -2.39", "As 2.40 -2.40 2.40", "As -2.40 2.40 -2.40", "As 2.42 2.40 2.42", "As 2.41 -2.42 -2.41", "As -2.41 -2.42 2.42"], "highest_saddle": ["Mo 0.00 0.00 0.00", "B 1.82 0.82 -0.41", "As -0.72 0.72 -2.09", "As -0.64 -2.10 0.91", "As 1.86 0.46 1.46", "B -1.79 1.70 -0.54", "B -1.82 -0.71 1.96", "B 0.50 1.74 2.16", "As 1.61 -1.71 -1.57", "As -0.56 2.89 0.71", "As -3.01 0.49 0.70", "As -0.70 0.51 3.24", "B -1.89 -0.66 -2.99", "B 3.01 1.83 -0.80", "B -1.84 -3.10 -0.44", "B 0.58 1.88 -3.07", "B 0.59 -3.19 2.05", "B 3.09 -0.85 2.21", "As -2.99 -1.85 -1.66", "As 1.78 3.04 -1.84", "B 2.91 -0.65 -2.86", "B 0.54 -3.01 -2.82", "B 2.87 -2.99 -0.44", "B 0.60 4.12 -0.51", "As 1.78 -1.98 3.26", "B -4.22 -0.68 -0.48", "B 0.56 -0.70 4.37"]}, "notes_on_the_results": {"doubts": ["In r²SCAN the search met a form with two or more host atoms on other elements' sites, 2.7 eV under the path's top. It doesn't follow such forms, and a path through them could be lower."]}, "warnings_in_any_run_including_those_set_aside": {"cutoff_below_recommended": "The cutoff of 420 eV is below the recommended 500 eV.", "changed_orbitals": "An atom's p, d or f electrons moved to other orbitals or atoms between two SCF runs.", "neb_electronic_states": "The barrier may be based on energies from two different electronic states.", "neb_end_point": "The last end point has a residual force of 0.116 eV/Å, so the barrier from this end point is underestimated.", "lost_moment": "An atom or the cell lost its initial magnetic moment."}, "run_times": ["a first look at one charge, with several r²SCAN relaxations side by side, in our DFT code (65 atoms): 989 s on 16 vCPUs (AMD EPYC).", "a stretch of the search, which is many r²SCAN relaxations and elastic bands, in our DFT code, 5 runs (65 to 217 atoms): 3,413 to 7,300 s each on 16 vCPUs (AMD EPYC).", "r²SCAN single point, in our DFT code, 3 runs (65 atoms): 36 to 72 s each on 16 vCPUs (AMD EPYC).", "r²SCAN single point, at the higher cutoff and on the finer mesh, in our DFT code, 2 runs (217 atoms): 255 s each on 16 vCPUs (AMD EPYC).", "relaxations in r²SCAN and then in HSE06, in our DFT code (65 atoms): 144 s on 16 vCPUs (AMD EPYC).", "elastic bands in r²SCAN and then in HSE06, with their ends' relaxations, in our DFT code (65 atoms): 1,414 s on 16 vCPUs (AMD EPYC).", "HSE06 single point, in our DFT code (65 atoms): 102 s on 16 vCPUs (AMD EPYC).", "r²SCAN single points that test a closed shell against spin-polarised states, in our DFT code (217 atoms): 844 s on 16 vCPUs (AMD EPYC).", "r²SCAN and HSE06 single points that test a closed shell against spin-polarised states, in our DFT code, 2 runs (65 atoms): 688 to 814 s each on 16 vCPUs (AMD EPYC)."]}